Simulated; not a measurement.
{"formula": "Cs3Cu3As2", "space_group": "R-3m", "property": "Bader charges", "method": {"name": "r²SCAN+rVV10, with Bader's analysis of the density", "program": "our DFT code", "known_error": "In our tests on over 100 crystals, our DFT code's and VASP's mean charges of an element differed by 0.01 e in the median, and by about 0.3 e at most, in perchlorates, where our DFT code's match a calculation with all the electrons."}, "notes": ["Sites are numbered by element in the order of the structure's list, and are given only where an element's atoms differ by 0.05 e or more.", "A Bader charge is not an oxidation state: in a salt it's usually smaller, and in an alloy it also counts how the atoms share the space.", "Our own script averages the atoms' charges, and gives any maximum of the density on a bond between two like atoms of a non-metal or metalloid to those atoms.", "The remaining notes are on the crystal's structure and ground state.", "The gap in r²SCAN+rVV10 is typically 20 to 30% too narrow, by our tests."], "structure": {"cell": {"a": 6.238, "c": 20.962}, "sites": [["Cs", "3a", 0, 0, 0], ["Cs", "6c", 0, 0, 0.4102], ["Cu", "9d", 0.5, 0, 0.5], ["As", "6c", 0, 0, 0.2367]], "relaxed_in": "r²SCAN+rVV10", "starting_structure": "a calculated one, made by putting other elements into a structure from the Materials Project or the Crystallography Open Database and relaxing it with the learned potential PET-OMat"}, "values": {"mean_charges_e": {"Cs": 0.71, "Cu": -0.04, "As": -1.0}, "charges_of_unlike_sites_e": {"Cs1": 0.74, "Cs2": 0.69}, "mean_basin_volumes_Å3": {"Cs": 35.8, "Cu": 20.8, "As": 32.8}}, "ground_state": {"method": "r²SCAN+rVV10", "program": "our DFT code", "energy_above_hull_meV_per_atom": 12, "magnetic_order": "none"}, "run_times": {"this_property": ["Our DFT code, r²SCAN+rVV10 single point with Bader charges (8 atoms, 196 k-points): 31 s on 4 vCPUs (Intel Xeon)."]}}